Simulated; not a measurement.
{"formula": "Au5Sn4Sb", "space_group": "R-3m", "property": "electric field gradients and quadrupole couplings", "method": {"name": "r²SCAN", "program": "dft", "known_error": "These runs use's own PAW data, which differ from the ground state's."}, "notes": ["The gradients are for atoms at rest. Vzz is the tensor's principal value of largest size. A coupling is the size of eQVzz/h, for the isotope's tabulated quadrupole moment Q (Stone, IAEA, INDC(NDS)-0833, 2021). A site's number counts its element's sites in the structure's order.", "Spin–orbit coupling is left out, which can move the gradients at and beside Au, Sn and Sb. In our tests it moved some heavy elements' by next to nothing, and Bi's in Bi₂Se₃ by over half."], "caution": "Some of these results are doubtful; see the notes after them.", "values": {"sites": {"Au1": {"Vzz_1e21_V_per_m2": 4.97, "asymmetry": 0.0, "Vzz_axis": "along c", "isotope": "197Au", "quadrupole_coupling_size_MHz": 65.8, "highest_NQR_line_MHz": 32.9}, "Au2": {"Vzz_1e21_V_per_m2": 3.19, "asymmetry": 0.0, "Vzz_axis": "along c", "isotope": "197Au", "quadrupole_coupling_size_MHz": 42.2, "highest_NQR_line_MHz": 21.1}, "Au3": {"Vzz_1e21_V_per_m2": 3.1, "asymmetry": 0.0, "Vzz_axis": "along c", "isotope": "197Au", "quadrupole_coupling_size_MHz": 41.0, "highest_NQR_line_MHz": 20.5}, "Sn1": {"Vzz_1e21_V_per_m2": 3.4, "asymmetry": 0.0}, "Sn2": {"Vzz_1e21_V_per_m2": 2.04, "asymmetry": 0.0}, "Sb": {"Vzz_1e21_V_per_m2": null}}}, "structure": {"cell": {"a": 4.104, "c": 47.374}, "sites": [["Au", "3a", 0, 0, 0], ["Au", "6c", 0, 0, 0.2002], ["Au", "6c", 0, 0, 0.3997], ["Sn", "6c", 0, 0, 0.1002], ["Sn", "6c", 0, 0, 0.3002], ["Sb", "3b", 0, 0, 0.5]], "relaxed_in": "r²SCAN", "starting_structure": "a calculated one from the Alexandria database"}, "ground_state": {"method": "r²SCAN", "program": "dft", "energy_above_hull_meV_per_atom": 37, "magnetic_order": "none"}, "notes_on_the_results": {"notes": ["In 10²¹ V/m², Vzz comes out as +0.47 (asymmetry 0.00) at Sb. That isn't given as a value, since it changes much with the k-points.", "At Au1, a coarser mesh of k-points changes the gradient by 16%.", "At Au2, a coarser mesh of k-points changes the gradient by 7%.", "At Au3, a coarser mesh of k-points changes the gradient by 6%.", "By Löwdin's projections in the DFT code, Au1's d orbitals hold 9.62 electrons, and dxy + dx²−y² − (dxz + dyz)/2 − dz² is −0.01, with z along the axis of Vzz; Au2's d orbitals hold 9.61 electrons, and dxy + dx²−y² − (dxz + dyz)/2 − dz² is −0.01, with z along the axis of Vzz; Au3's d orbitals hold 9.63 electrons, and dxy + dx²−y² − (dxz + dyz)/2 − dz² is −0.01, with z along the axis of Vzz. These counts move charge from anions to cations, so they compare only between sites with like neighbours, and to about 0.03 electron. A positive imbalance makes Vzz more positive, but uneven p orbitals, which aren't counted, often outweigh it.", "The gradient at Au1, Au2 and Au3 is less sure than the known error says. Those of linear gold(I) were 11 to 38% too small, and those of square-planar gold(III) up to 1.9 mm/s off, most of all where the measured one is near zero.", "At Sn1 and Sn2, a coarser mesh of k-points may change the gradient by up to a quarter, or by 0.04 × 10²¹ V/m² where it is small."]}, "run_times": {"this_property": ["r²SCAN single point with electric field gradients (10 atoms, 2,000 k-points): 1.9 min on 4 vCPUs (Intel Xeon).", "r²SCAN single point with electric field gradients on a coarser k-mesh as a check (10 atoms, 1,024 k-points): 62 s on 4 vCPUs (Intel Xeon).", "r²SCAN single point (10 atoms, 432 k-points): 31 s on 4 vCPUs (AMD EPYC).", "Together these used 14 vCPU-minutes."]}}